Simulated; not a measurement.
{"formula": "Ir4Pt", "space_group": "Immm", "property": "orbital make-up of the electronic states", "method": {"name": "r²SCAN, with Löwdin's projections of the states", "program": "our DFT code", "known_error": "In our tests on 61 crystals, our DFT code and VASP agreed within 0.05 eV on a centre and 1 point on a share nine times in ten, but another choice of orbitals often changes a share by 10 to 60% of itself, and typically moves a centre by 0.1 eV, or by 0.3 for an early metal's d and 0.7 for a metal's p."}, "notes": ["Our DFT code projects the states on free atoms' orbitals, made orthogonal by Löwdin's method, and our own script averages over energy, so counts and shares are approximate.", "A shell's centre is the mean energy of the middle 80% of its filled states, over all its element's atoms, and its marks are the means around their 10% and 90% points. Its count includes its share of the bonds, so a formally empty shell has one too.", "Energies are from the Fermi level, and states are counted down to −12 eV. A shell may have gaps between its marks, so its centre is a mean and needn't be a level. Weight in a distant band can pull a mark far out, and the centre too.", "Densities of states are of both spins, and are converged to about 5%, except beside narrow peaks and in dips. Those at the Fermi level are averaged over about 0.1 eV, so beside a steep edge they take in its tail.", "The rest of the states lies in shells that aren't named, such as most elements' outer s, or in no orbital, as between the atoms. Most metals' empty p shells aren't projected on, so their neighbours' counts and shares take in part of that weight.", "These states are calculated without spin–orbit coupling, which would split Ir 5d and Pt 5d."], "values": {"filled_shells": {"Ir 5d": {"electrons_per_atom": 7.8, "centre_eV": -3.87, "lower_mark_eV": -7.0, "upper_mark_eV": -0.9}, "Pt 5d": {"electrons_per_atom": 8.8, "centre_eV": -4.3, "lower_mark_eV": -7.0, "upper_mark_eV": -1.2}}, "states_at_the_fermi_level_per_eV_per_atom": 0.98, "mean_states_per_eV_per_atom_in_ranges_from_the_fermi_level": {"−1.5 to 0 eV": 0.92, "−0.3 to 0 eV": 0.99, "0 to 0.3 eV": 1.08, "0 to 1.5 eV": 0.99}, "shares_at_the_fermi_level_percent": {"Ir 5d": 77, "Pt 5d": 17, "the rest": 5}, "states_at_the_fermi_level_per_eV_per_atom_of_its_element": {"Ir 5d": 0.95, "Pt 5d": 0.85}}, "structure": {"cell": {"a": 2.732, "b": 3.856, "c": 13.677}, "sites": [["Ir", "4i", 0, 0, 0.2008], ["Ir", "4i", 0, 0, 0.3975], ["Pt", "2a", 0, 0, 0]], "relaxed_in": "r²SCAN", "starting_structure": "a calculated one from the Alexandria database"}, "ground_state": {"method": "r²SCAN", "program": "our DFT code", "energy_above_hull_meV_per_atom": 45, "magnetic_order": "none"}, "notes_on_the_results": {"notes": ["Within 1.5 eV of the Fermi level the density of states, per eV and atom and averaged over about 0.1 eV, is highest (1.41) at +0.70 eV. Within 1.5 eV of the Fermi level it is lowest (0.29) at the upper end of that range."]}, "run_times": {"this_property": ["Our DFT code, r²SCAN single point with density of states (5 atoms, 13×13×13 k-mesh, 24×24×24 k-mesh for the density of states): 29 s on 16 vCPUs (AMD EPYC)."]}}